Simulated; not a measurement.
{"formula": "C8H14O10", "space_group": "P2_1/c", "property": "orbital make-up of the electronic states", "method": {"name": "r²SCAN+rVV10, with Löwdin's projections of the states", "program": "our DFT code", "known_error": "In our tests on 61 crystals, our DFT code and VASP agreed within 0.05 eV on a centre and 1 point on a share nine times in ten, but another choice of orbitals often changes a share by 10 to 60% of itself, and typically moves a centre by 0.1 eV, or by 0.3 for an early metal's d and 0.7 for a metal's p."}, "notes": ["Our DFT code projects the states on free atoms' orbitals, made orthogonal by Löwdin's method, and our own script averages over energy, so counts and shares are approximate.", "A shell's centre is the mean energy of the middle 80% of its filled states, over all its element's atoms, and its marks are the means around their 10% and 90% points. Its count includes its share of the bonds, so a formally empty shell has one too.", "What a shell has below the lowest energy that is counted, as in the 2s bands of N, O and F, is left out, so its count can be short.", "Energies are from the valence-band top, and states are counted down to −12 eV. A shell may have gaps between its marks, so its centre is a mean and needn't be a level. Weight in a distant band can pull a mark far out, and the centre too.", "The shares of the highest filled and the lowest empty state are means over any states that are degenerate with them. Those within 0.3 eV can differ, since a flatter band nearby can outweigh that state.", "The rest of the states lies in shells that aren't named, such as most elements' outer s, or in no orbital, as between the atoms.", "The remaining notes are on the crystal's structure and ground state.", "In a crystal of molecules, the gap in r²SCAN+rVV10 was typically 35 to 45% narrower than by G₀W₀ in our tests."], "values": {"filled_shells": {"C 2p": {"electrons_per_atom": 2.4, "centre_eV": -4.74, "lower_mark_eV": -8.8, "upper_mark_eV": -1.8}, "H 1s": {"electrons_per_atom": 0.5, "centre_eV": -5.58, "lower_mark_eV": -9.4, "upper_mark_eV": -2.2}, "O 2p": {"electrons_per_atom": 4.7, "centre_eV": -3.36, "lower_mark_eV": -7.8, "upper_mark_eV": -0.4}}, "shares_within_0.3_eV_of_the_valence_band_top_percent": {"O 2p": 85, "C 2p": 11, "H 1s": 2, "the rest": 2}, "shares_within_0.3_eV_of_the_conduction_band_bottom_percent": {"C 2p": 53, "O 2p": 37, "H 1s": 3, "the rest": 7}, "shares_of_the_highest_filled_state_percent": {"O 2p": 80, "C 2p": 14, "H 1s": 3, "the rest": 3}, "shares_of_the_lowest_empty_state_percent": {"C 2p": 53, "O 2p": 37, "H 1s": 3, "the rest": 7}}, "structure": {"cell": {"a": 7.24, "b": 9.16, "c": 8.535, "beta": 110.24}, "sites": [["C", "4e", 0.0534, 0.077, 0.2192], ["C", "4e", 0.0701, 0.5218, 0.4528], ["C", "4e", 0.2129, 0.6408, 0.5467], ["C", "4e", 0.3535, 0.6869, 0.461], ["H", "4e", 0.1503, 0.0751, 0.9375], ["H", "4e", 0.1343, 0.7369, 0.5664], ["H", "4e", 0.1603, 0.0284, 0.4499], ["H", "4e", 0.2355, 0.1743, 0.6567], ["H", "4e", 0.3036, 0.6023, 0.671], ["H", "4e", 0.3363, 0.0207, 0.7035], ["H", "4e", 0.466, 0.1617, 0.542], ["O", "4e", 0.0697, 0.5151, 0.841], ["O", "4e", 0.1327, 0.1968, 0.2426], ["O", "4e", 0.3053, 0.0977, 0.6184], ["O", "4e", 0.3883, 0.6151, 0.3536], ["O", "4e", 0.4387, 0.6873, 0.0157]], "relaxed_in": "r²SCAN+rVV10", "starting_structure": "a measured one from the Crystallography Open Database"}, "ground_state": {"method": "r²SCAN+rVV10", "program": "our DFT code", "energy_above_hull_meV_per_atom": 86, "magnetic_order": "none"}, "notes_on_the_results": {"notes": ["The remaining notes are on the crystal's structure and ground state.", "Its volume ends 9% smaller than in the measured structure from which it began. The calculation leaves out thermal and zero-point expansion."]}, "run_times": {"this_property": ["Our DFT code, r²SCAN+rVV10 single point with density of states (64 atoms, 36 k-points, 336-point k-mesh for the density of states): 2.4 min on 16 vCPUs (Intel Xeon)."]}}